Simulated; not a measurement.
{"formula": "LiTl2InF6", "space_group": "Fm-3m", "property": "relaxed structure and formation energy", "method": {"name": "r²SCAN", "program": "our DFT code", "known_error": "On oxides and halides in our tests, it missed measured formation enthalpies by 0.07 eV per atom and volumes by 1% on average. Its competing phases and elements may have used any of our builds. Put on one zero, their energies agreed within 0.13 meV per atom in nine of ten, but about one magnetic run in fifty ended in another state."}, "notes": ["A learned potential took the relaxation's first steps, and DFT finished it. No distortion of lower symmetry was looked for, except any that an order of spins or orbitals brings, so the crystal may be unstable against one.", "The values with spin–orbit coupling rest on a further run, with no atom moved. All the others leave it out. In our tests on six compounds, our DFT code and VASP differed by 0.01 eV per atom on average in the coupling's effect on the formation energy.", "The hull is built from a list of measured and predicted phases of these elements, in the same method. Most of those were relaxed by a learned potential and then loosely by DFT, which in a few left the potential's cell as it was.", "Without spin–orbit coupling, which lowers free atoms of Tl, Pb, Bi and Po, the cohesive energy is too high.", "The formation energy is relative to bcc Li, hcp Tl, tetragonal In and F₂ molecules.", "Our list of phases has no other structure of this formula, so none was compared.", "The relaxed crystal is itself among the listed phases, one from the Materials Project.", "Without spin–orbit coupling, the gap in r²SCAN of a halide of Tl or Pb is typically about 10% too narrow.", "With spin–orbit coupling a gap in r²SCAN is usually too narrow, so it needn't be nearer the real one than the gap without."], "structure": {"cell": {"a": 8.392}, "sites": [["Li", "4a", 0, 0, 0], ["Tl", "8c", 0.25, 0.25, 0.25], ["In", "4b", 0.5, 0.5, 0.5], ["F", "24e", 0.251, 0, 0]], "relaxed_in": "r²SCAN", "before_relaxation": {"source": "a calculated one from the Materials Project", "space_group": "Fm-3m", "cell": {"a": 8.568}, "sites": [["Li", "4a", 0, 0, 0], ["Tl", "8c", 0.25, 0.25, 0.25], ["In", "4b", 0.5, 0.5, 0.5], ["F", "24e", 0.2522, 0, 0]]}}, "values": {"formation_energy_eV_per_atom": -2.561, "energy_above_hull_meV_per_atom": 0, "cohesive_energy_eV_per_atom": 3.9, "band_gap_eV": 4.47, "gap_is_direct": true, "least_direct_gap_eV": 4.47, "density_g_per_cm3": 7.24, "volume_Å3_per_atom": 14.77, "magnetic_order": "none", "formation_energy_with_spin_orbit_eV_per_atom": -2.52, "band_gap_with_spin_orbit_eV": 4.3, "least_direct_gap_with_spin_orbit_eV": 4.3, "dimensions_of_bonding": 3, "is_polar": false, "nearest_neighbours_Å": {"In–F": 2.09, "Li–F": 2.11, "Tl–F": 2.97}, "neighbours": {"Li": "6 F at 2.11 Å [LiF₆ octahedron]", "Tl": "12 F at 2.97 Å [TlF₁₂ cuboctahedron]", "In": "6 F at 2.09 Å [InF₆ octahedron]", "F": "1 In at 2.09 Å, 1 Li at 2.11 Å and 4 Tl at 2.97 Å"}, "shortest_distances_of_other_pairs_Å": {"Li–Tl": 3.63, "Tl–In": 3.63}, "lowest_mixture_of_other_formulas": [{"formula": "Tl2InF5", "space_group": "C2/c", "share_of_atoms": 0.8, "formation_energy_eV_per_atom": -2.404, "structure_is_by_analogy": true}, {"formula": "LiF", "space_group": "Fm-3m", "share_of_atoms": 0.2, "formation_energy_eV_per_atom": -3.171, "structure_is_from": "the Materials Project"}], "energy_above_that_mixture_meV_per_atom": -3}, "notes_on_the_results": {"notes": ["Through its 6 F, Li shares faces with 8 Tl, and corners with 6 In. Through its 12 F, Tl shares faces with 4 Li, 6 Tl and 4 In, and corners with 12 Tl. Through its 6 F, In shares faces with 8 Tl, and corners with 6 Li.", "No moments survive from a start with parallel spins.", "The band gap is direct, at X."]}, "run_times": {"relaxation_and_ground_state": ["Our DFT code, r²SCAN single point, 2 runs (10 atoms, 4×4×4 k-mesh): 3 s and 4 s (spin-polarised) on 4 vCPUs.", "Our DFT code, r²SCAN relaxation, 2 runs (10 atoms): 7 s (4×4×4 k-mesh, 5 steps) and 7 s (7×7×7 k-mesh, 2 steps) on 4 vCPUs (Intel Xeon 6975P-C).", "Our DFT code, r²SCAN single point with band energies, 2 runs (10 atoms, 4×4×4 k-mesh): 3 s (bands at 10 k-points) and 7 s (bands at 33 k-points) on 4 vCPUs (Intel Xeon 6975P-C).", "Our DFT code, r²SCAN+SOC single point with band energies (10 atoms, 4×4×4 k-mesh, bands at 8 k-points): 6 s on 4 vCPUs (Intel Xeon 6975P-C).", "Our DFT code, r²SCAN+SOC single point with band energies (10 atoms, 4×4×4 k-mesh, with a search for the band edges over many further k-points): 7 s on 16 vCPUs (AMD EPYC).", "Together these used 4.3 vCPU-minutes."]}}